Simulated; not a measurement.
{"title": "On SnF₄(001), one Sn atom takes 2 Br in exchange for the surface's halide", "sort": "ligand exchange", "process": "A model of a step in thermal atomic layer etching. Materials and reagents are varied systematically, so this pair needn't be a known or workable etch.", "surface": "SnF₄(001). The reacting atom is one of the top Sn atoms, chosen for its low coordination. It starts with 6 F as neighbours, of which 2 F are terminal.", "notation": "Each energy is that of its equation's right side less the left, so it's negative where energy is released. What isn't in square brackets is a gas.", "series": [{"series": "On fluorides and fluorinated surfaces, a metal atom takes 2 Br in exchange for the surface's halide", "what_changes": "the surface", "here": "SnF₄(001)"}, {"series": "On SnF₄(001), one Sn atom takes 2 of an anionic ligand in exchange for the surface's halide", "what_changes": "the ligand", "here": "Br"}, {"series": "On SnF₄(001), one Sn atom takes one Br after another", "what_changes": "their number", "here": 2}], "method": {"slab": "The slab was cut from the crystal, at r²SCAN+rVV10's lattice, as a stoichiometric and nonpolar one whose ending the learned potential PET-MAD chose. Both its sides were relaxed in r²SCAN+rVV10 before its lowest atoms were held. For this record DFT relaxed all but the 40 held atoms of the slab's 150 (Sn₃₀F₁₂₀), in a periodic cell of 12.84 by 12.84 Å at 90° (1.65 nm²) that is 30 Å high.", "dft": "Plane-wave PAW DFT in our DFT code, with a cutoff of 570 eV (around which the plane waves fade out), the Γ point alone, Gaussian smearing of 0.02 eV and a dipole correction. Each gas is one molecule in a box, at the same cutoff. Structures were converged on r²SCAN+rVV10's own forces, to 0.03 eV/Å unless a doubt says otherwise, by our optimiser, in which a learned potential only chooses the next point. Each energy is then a single point with a search for lower electronic states, magnetic ones included. The values in HSE06-D3(BJ), rev-vdW-DF2, RPBE and ωB97M-V are such single points on r²SCAN+rVV10's structures, and not those methods' own minima or saddles. RPBE has no dispersion term, so can put a state that dispersion binds, as it does a large adsorbed molecule, far too high.", "search": "Each changed surface was searched with the potential PET-MAD-S 1.6, learned from r²SCAN without spin, with D3(BJ) added, in 144 to 480 relaxations from random starts, short hot dynamics, ligands placed anew and hops of anions. Only forms in which every ligand is whole and bonded to the reacting atom, and no other metal atom has moved by over 1.6 Å, were counted. Those counts include a deeper search, from new starts and with more moves of anions, for the surface with 2 Br on its Sn atom and 2 F fewer and the surface without its Sn atom and 4 F. The vacancy was also searched without the limit on moves, which gained 0.1 eV at most. Molecules' shapes and spins were searched with the learned potential OrbMol-v2. DFT relaxed the lowest one or few of each, and its own lowest is given. A lower form may exist.", "crystal": "The bulk crystal is SnF₄ in the space group I4/mmm, relaxed in r²SCAN+rVV10, with a 6×6×7 mesh of k-points."}, "known_errors": ["This sort missed our check against the temperatures at which chlorosilanes and TiCl₄ begin to etch fluoride powders, which tests only an order. Over 17 cases, the energy of an atom's whole removal from one flat face in r²SCAN+rVV10 put 28 of 38 like pairs (74%) in the measured order, where the mark was 75% and chance gives 50%. Those cases rest on seven slabs, and no other ligand or sort of surface was tested.", "A search with twice the effort and another seed led DFT to a form of one of the changed surfaces over 0.1 eV lower in 11 of 46 repeated cases (by up to 1.33 eV). Those repeats were made without any deeper search. On halides, slabs with 1.5 to 2.1 times the atoms changed 12 cases' energies by 0.076 eV on average (2.1% of their mean size), and by at most 0.22. VASP, on the same structures and where it found the same total moments, changed 26 cases' energies by 0.035 eV on average (1.3% of their mean size), and by at most 0.18. A finer k-mesh changed 24 cases' energies by 0.007 eV on average (0.2% of their mean size), and by at most 0.08.", "With two or more ligands on the atom, one search alone can miss a far lower form. ", "Molecules and crystals passed our check of the changes between like cases, against measured or tabulated enthalpies, which include the vibrations that these energies lack. r²SCAN+rVV10's mean errors, with their shares of the enthalpies' mean size, were 0.17 eV (5%) for 19 sublimations of halides, 0.10 eV (9%) for 13 gaseous dimers and adducts, 0.31 eV (33%) for 9 gas reactions that each exchange two to four F for Cl (half of it from InF₃ alone) and 0.33 eV (35%) for 4 reactions that form gaseous acetylacetonates. In the first two groups its values mostly lie above the enthalpies. On r²SCAN+rVV10's structures the four shares were 4, 8, 50 and 52% in HSE06-D3(BJ); 11, 10, 39 and 46% in rev-vdW-DF2; 43, 42, 41 and 53% in RPBE; 4, 5, 35 and 24% in ωB97M-V.", "Energies are electronic ones, extrapolated to no smearing, with no zero-point, thermal or entropy terms and no spin–orbit coupling. They hold for this slab and coverage, and the slab's size wasn't varied for this case.", "These are differences between minima. No barrier was calculated, nor any decomposition of the ligands, and each gas is the one written molecule, though some would condense or form larger ones."], "values": [{"quantity": "energy to take up the last ligand from its acid", "definition": "[the surface with 1 Br on its Sn atom and 1 F fewer] + HBr → [the surface with 2 Br on its Sn atom and 2 F fewer] + HF", "eV": {"r²SCAN+rVV10": 0.62, "HSE06-D3(BJ)": 0.42, "rev-vdW-DF2": 0.48, "RPBE": 0.64, "ωB97M-V": 0.65}, "agreement": "The 4 methods with dispersion agree on the sign, and span 0.23 eV, or 37% of r²SCAN+rVV10's value. RPBE, without dispersion, has the same sign as r²SCAN+rVV10."}, {"quantity": "energy for the atom to leave with its ligands", "definition": "[the surface with 2 Br on its Sn atom and 2 F fewer] → [the surface without its Sn atom and 4 F] + SnF₂Br₂", "eV": {"r²SCAN+rVV10": 3.26, "HSE06-D3(BJ)": 2.92, "rev-vdW-DF2": 2.15, "RPBE": 0.07, "ωB97M-V": 3.0}, "agreement": "The 4 methods with dispersion agree on the sign, and span 1.11 eV, or 34% of r²SCAN+rVV10's value. RPBE, without dispersion, has the same sign as r²SCAN+rVV10."}, {"quantity": "energy for the atom to leave as its plain halide", "definition": "[the starting surface] → [the surface without its Sn atom and 4 F] + SnF₄", "eV": {"r²SCAN+rVV10": 4.56, "HSE06-D3(BJ)": 4.04, "rev-vdW-DF2": 3.28, "RPBE": 1.47, "ωB97M-V": 4.3}, "agreement": "The 4 methods with dispersion agree on the sign, and span 1.28 eV, or 28% of r²SCAN+rVV10's value. RPBE, without dispersion, has the same sign as r²SCAN+rVV10."}, {"quantity": "energy of the whole removal from this site", "definition": "[the starting surface] + 2 HBr → [the surface without its Sn atom and 4 F] + SnF₂Br₂ + 2 HF", "eV": {"r²SCAN+rVV10": 3.4, "HSE06-D3(BJ)": 2.68, "rev-vdW-DF2": 2.11, "RPBE": 0.35, "ωB97M-V": 3.09}, "agreement": "The 4 methods with dispersion agree on the sign, and span 1.29 eV, or 38% of r²SCAN+rVV10's value. RPBE, without dispersion, has the same sign as r²SCAN+rVV10."}, {"quantity": "energy of the whole removal from the bulk crystal", "definition": "[one Sn atom's share of the bulk crystal] + 2 HBr → SnF₂Br₂ + 2 HF", "eV": {"r²SCAN+rVV10": 0.96, "HSE06-D3(BJ)": 0.38, "rev-vdW-DF2": 0.3, "RPBE": -0.83, "ωB97M-V": 0.76}, "agreement": "The 4 methods with dispersion agree on the sign, and span 0.66 eV, or 69% of r²SCAN+rVV10's value. RPBE, without dispersion, has the opposite sign to r²SCAN+rVV10."}, {"quantity": "energy to take up the last ligand from another reagent", "definition": "[the surface with 1 Br on its Sn atom and 1 F fewer] + SiBr₄ → [the surface with 2 Br on its Sn atom and 2 F fewer] + SiFBr₃", "eV": {"r²SCAN+rVV10": 0.07, "HSE06-D3(BJ)": 0.01, "rev-vdW-DF2": 0.0, "RPBE": 0.18, "ωB97M-V": 0.12}, "agreement": "The 4 methods with dispersion span 0.12 eV. RPBE, without dispersion, has the same sign as r²SCAN+rVV10."}, {"quantity": "energy of the whole removal from this site by that reagent", "definition": "[the starting surface] + 2 SiBr₄ → [the surface without its Sn atom and 4 F] + SnF₂Br₂ + 2 SiFBr₃", "eV": {"r²SCAN+rVV10": 2.3, "HSE06-D3(BJ)": 1.87, "rev-vdW-DF2": 1.15, "RPBE": -0.57, "ωB97M-V": 2.02}, "agreement": "The 4 methods with dispersion agree on the sign, and span 1.15 eV, or 50% of r²SCAN+rVV10's value. RPBE, without dispersion, has the opposite sign to r²SCAN+rVV10."}], "notes": ["In the search for the surface with 2 Br on its Sn atom and 2 F fewer, the learned potential met a form 0.91 eV below its own lowest, in which a ligand was no longer bonded to the reacting atom, and which DFT didn't calculate. That form was passed over, so the state may be metastable."], "states": {"about": "All of these are r²SCAN+rVV10's, unless a key names another method. An atom's number is its place in the cell, and a bonded neighbour is any atom within about 1.3 times the sum of the covalent radii. A slab's gap and edges are those of the whole thin slab at its k-points, surface states and underside included, so they aren't the material's own. Where a molecule has no bound empty level, its LUMO is a state of its box. The dipole is the whole cell's, and is positive where its positive end is on top. Numbers differ from state to state. Positions are those of the reacting atom, its ligands and their bonded neighbours, or of the atoms around a vacancy, with the vacuum along +z.", "each": [{"state": "the starting surface", "formula": "Sn₃₀F₁₂₀", "bonded_neighbours_Å": {"Sn13": "F79 1.87, F80 1.89, F78 2.03, F83 2.03, F117 2.03, F92 2.03"}, "bonds_that_tie_it_to_the_surface_Å": {"Sn13": [2.03, 2.03, 2.03, 2.03]}, "bader_charges_e": {"Sn13": 2.87}, "gap_eV": {"r²SCAN+rVV10": 4.47, "HSE06-D3(BJ)": 5.94}, "band_edges_from_the_vacuum_eV": {"r²SCAN+rVV10": {"highest_filled": -11.32, "lowest_empty": -6.85}, "HSE06-D3(BJ)": {"highest_filled": -12.55, "lowest_empty": -6.61}}, "dipole_e_Å": 0.0, "positions_Å": "Sn13 6.42 0.00 15.54; F78 7.06 1.93 15.56; F79 6.42 0.00 17.41; F80 6.42 0.00 13.65; F83 8.35 -0.64 15.56; F92 5.78 -1.93 15.56; F117 4.49 0.64 15.56"}, {"state": "the surface with 1 Br on its Sn atom and 1 F fewer", "formula": "Sn₃₀BrF₁₁₉", "bonded_neighbours_Å": {"Sn13": "F79 1.89, F91 2.05, F82 2.05, F116 2.05, F78 2.05, Br150 2.41"}, "bonds_that_tie_it_to_the_surface_Å": {"Sn13": [2.05, 2.05, 2.05, 2.05]}, "ligands'_bonds_to_metal_atoms_Å": ["Br: Br150–Sn13 2.41"], "rise_from_its_starting_place_Å": 0.1, "bader_charges_e": {"Sn13": 2.61, "Br150": -0.35}, "gap_eV": {"r²SCAN+rVV10": 2.68, "HSE06-D3(BJ)": 3.56}, "dipole_e_Å": 0.3}, {"state": "the surface with 2 Br on its Sn atom and 2 F fewer", "formula": "Sn₃₀Br₂F₁₁₈", "other_starts_relaxed_by_dft_lie_higher_by_eV": [0.0, 0.13, 0.32], "bonded_neighbours_Å": {"Sn13": "F79 1.90, F78 2.03, F115 2.07, F82 2.07, Br150 2.44, Br149 2.62"}, "bonds_that_tie_it_to_the_surface_Å": {"Sn13": [2.03, 2.07, 2.07]}, "ligands'_bonds_to_metal_atoms_Å": ["Br: Br149–Sn13 2.62, Br149–Sn16 2.56", "Br: Br150–Sn13 2.44"], "rise_from_its_starting_place_Å": 0.4, "bader_charges_e": {"Sn13": 2.46, "Br149": -0.41, "Br150": -0.35, "sum over the ligands": -0.76}, "gap_eV": {"r²SCAN+rVV10": 2.54, "HSE06-D3(BJ)": 3.42}, "band_edges_from_the_vacuum_eV": {"r²SCAN+rVV10": {"highest_filled": -8.92, "lowest_empty": -6.38}, "HSE06-D3(BJ)": {"highest_filled": -9.54, "lowest_empty": -6.12}}, "dipole_e_Å": 0.41, "positions_Å": "Sn13 6.49 0.21 15.94; Sn16 5.08 -4.05 15.70; F78 7.09 2.03 15.25; F79 6.35 -0.29 14.12; F82 8.44 -0.46 15.77; F115 4.50 0.73 15.72; Br149 5.83 -2.04 17.09; Br150 6.70 1.07 18.21"}, {"state": "HBr", "formula": "HBr", "bonded_neighbours_Å": {"H1": "Br2 1.42"}, "bader_charges_e": {"H1": 0.13, "Br2": -0.13}}, {"state": "HF", "formula": "HF", "bonded_neighbours_Å": {"H1": "F2 0.92"}, "bader_charges_e": {"H1": 0.72, "F2": -0.72}}, {"state": "the surface without its Sn atom and 4 F", "formula": "Sn₂₉F₁₁₆", "other_starts_relaxed_by_dft_lie_higher_by_eV": [0.0, 0.07, 0.16], "bonded_neighbours_Å": {"F82": "Sn4 1.90", "F78": "Sn21 1.90", "F77": "Sn10 1.86", "F79": "Sn20 1.90", "Sn21": "F113 1.88, F78 1.90, F114 1.92, F123 2.08, F112 2.10, F143 2.13", "Sn15": "F92 1.86, F93 1.88, F102 2.00, F124 2.01, F91 2.04", "Sn10": "F77 1.86, F70 1.88, F67 2.00, F68 2.01, F69 2.04", "Sn20": "F105 1.89, F79 1.90, F111 2.02, F75 2.03, F99 2.04, F110 2.04"}, "gap_eV": {"r²SCAN+rVV10": 3.42, "HSE06-D3(BJ)": 4.88}, "dipole_e_Å": 0.05, "positions_Å": "Sn10 7.72 16.62 15.20; Sn15 5.11 9.08 15.18; Sn20 5.14 15.41 11.73; Sn21 2.71 14.12 15.61; F77 7.22 15.30 16.40; F78 4.50 13.52 15.63; F79 5.30 15.49 13.62; F82 8.34 12.18 15.63"}, {"state": "SnF₂Br₂", "formula": "SnBr₂F₂", "bonded_neighbours_Å": {"Sn1": "F2 1.90, F3 1.90, Br5 2.42, Br4 2.42"}, "bader_charges_e": {"Sn1": 2.22, "F2": -0.69, "F3": -0.69, "Br4": -0.42, "Br5": -0.42}, "homo_lumo_gap_eV": {"r²SCAN+rVV10": 4.35, "HSE06-D3(BJ)": 5.21}, "positions_Å": "Sn1 7.96 8.11 7.95; F2 6.60 9.10 8.82; F3 8.93 9.43 6.99; Br4 6.95 6.57 6.37; Br5 9.41 7.12 9.62"}, {"state": "SnF₄", "formula": "SnF₄", "bonded_neighbours_Å": {"Sn1": "F5 1.88, F4 1.88, F2 1.88, F3 1.88"}, "bader_charges_e": {"Sn1": 2.72, "F5": -0.68}}, {"state": "SiBr₄", "formula": "SiBr₄", "bonded_neighbours_Å": {"Si1": "Br4 2.19, Br3 2.19, Br5 2.19, Br2 2.19"}, "bader_charges_e": {"Si1": 2.72, "Br5": -0.68}}, {"state": "SiFBr₃", "formula": "SiBr₃F", "bonded_neighbours_Å": {"Si1": "F2 1.58, Br3 2.18, Br4 2.18, Br5 2.18"}, "bader_charges_e": {"Si1": 2.94, "F2": -0.86, "Br5": -0.69}}]}, "run_times": ["r²SCAN+rVV10 relaxation in our DFT code, with the learned potential PET-MAD choosing the steps, 15 runs (145 to 150 atoms): 55 to 226 s each on 16 vCPUs (AMD EPYC, Intel Xeon).", "r²SCAN+rVV10 single point in our DFT code, with a search for lower electronic states, 15 runs (145 to 150 atoms): 74 to 197 s each on 16 vCPUs (AMD EPYC, AMD EPYC 9755, Intel Xeon).", "search for low forms with the learned potential PET-MAD and D3(BJ), 7 runs (145 to 150 atoms): 1,946 to 8,498 s each on 16 vCPUs (AMD EPYC, Intel Xeon).", "search for low forms with the learned potential PET-MAD and D3(BJ) (150 atoms): 3,029 s on 32 vCPUs (AMD EPYC).", "rev-vdW-DF2 single point in our DFT code, with a search for lower electronic states, 5 runs (145 to 150 atoms): 54 to 157 s each on 16 vCPUs (AMD EPYC, AMD EPYC 9755).", "RPBE single point in our DFT code, with a search for lower electronic states, 5 runs (145 to 150 atoms): 41 to 105 s each on 16 vCPUs (AMD EPYC, AMD EPYC 9755).", "HSE06-D3(BJ) single point in our DFT code, with a search for lower electronic states, 2 runs (145 to 150 atoms): 19 to 20 s each on one H200.", "ωB97M-V single point in our DFT code, with a search for lower electronic states, 2 runs (145 to 150 atoms): 34 to 40 s each on one H200.", "HSE06-D3(BJ) single point in our DFT code, with a search for lower electronic states, 2 runs (150 atoms): 17 to 18 s each on one H100.", "ωB97M-V single point in our DFT code, with a search for lower electronic states, 2 runs (150 atoms): 43 to 46 s each on one H100.", "search for a molecule's low forms with the learned potential OrbMol-v2, 6 runs (2 to 5 atoms): 9 to 25 s each on 8 vCPUs (AMD EPYC, Intel Xeon).", "r²SCAN+rVV10 relaxation of a molecule in our DFT code, with the learned potential OrbMol-v2 choosing the steps, 6 runs (2 to 5 atoms): 12 to 30 s each on 16 vCPUs (AMD EPYC, Intel Xeon).", "r²SCAN+rVV10 single point of a molecule in our DFT code, with a search for lower electronic states, 6 runs (2 to 5 atoms): 32 to 47 s each on 8 vCPUs (AMD EPYC, AMD EPYC 9755).", "rev-vdW-DF2 single point of a molecule in our DFT code, with a search for lower electronic states, 6 runs (2 to 5 atoms): 18 to 37 s each on 8 vCPUs (AMD EPYC, AMD EPYC 9755).", "RPBE single point of a molecule in our DFT code, with a search for lower electronic states, 6 runs (2 to 5 atoms): 9 to 21 s each on 8 vCPUs (AMD EPYC, AMD EPYC 9755).", "HSE06-D3(BJ) single point of a molecule in our DFT code, with a search for lower electronic states, 2 runs (2 atoms): 19 to 21 s each on 8 vCPUs (AMD EPYC).", "ωB97M-V single point of a molecule in our DFT code, with a search for lower electronic states, 2 runs (2 atoms): 59 to 66 s each on 8 vCPUs (AMD EPYC).", "HSE06-D3(BJ) single point of a molecule in our DFT code, with a search for lower electronic states (5 atoms): 11 s on one H100.", "ωB97M-V single point of a molecule in our DFT code, with a search for lower electronic states, 2 runs (5 atoms): 13 to 17 s each on one H100.", "HSE06-D3(BJ) single point of a molecule in our DFT code, with a search for lower electronic states, 3 runs (5 atoms): 10 to 11 s each on one H200.", "ωB97M-V single point of a molecule in our DFT code, with a search for lower electronic states, 2 runs (5 atoms): 13 to 17 s each on one H200.", "HSE06-D3(BJ) single point in our DFT code, with a search for lower electronic states (145 atoms): 587 s on 16 vCPUs (Intel Xeon 6975P-C).", "ωB97M-V single point in our DFT code, with a search for lower electronic states (145 atoms): 1,337 s on 16 vCPUs (AMD EPYC).", "r²SCAN+rVV10 single point of the bulk crystal in our DFT code, with a search for lower electronic states (5 atoms): 7 s on 16 vCPUs (AMD EPYC).", "rev-vdW-DF2 single point of the bulk crystal in our DFT code, with a search for lower electronic states (5 atoms): 5 s on 16 vCPUs (AMD EPYC).", "RPBE single point of the bulk crystal in our DFT code, with a search for lower electronic states (5 atoms): 6 s on 16 vCPUs (AMD EPYC).", "HSE06-D3(BJ) single point of the bulk crystal in our DFT code, with a search for lower electronic states (5 atoms): 16 s on one H200.", "ωB97M-V single point of the bulk crystal in our DFT code, with a search for lower electronic states (5 atoms): 18 s on one H100."]}